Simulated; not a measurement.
{"formula": "Na3AlF6", "space_group": "P2_1/c", "property": "elastic stiffness", "method": {"name": "r²SCAN, from the stresses under strains of about 1% with the atoms relaxed, at 0 K", "program": "dft", "known_error": "In our tests of r²SCAN on semiconductors and insulators without moments, the bulk modulus was typically 6% from the measured one (167 crystals), and the shear modulus 4%, mostly too high (57)."}, "notes": ["The constants are the independent ones, in Voigt's notation, with x along a and y in the plane of a and b.", "The first three moduli are a polycrystal's, as Hill's means of Reuss's and Voigt's bounds, and they give the sound speeds and the Debye temperature. The hydrostatic bulk modulus is a single crystal's, in the limit of zero pressure. The minimum conductivity is Cahill's estimate of what vibrations alone would carry in the same solid fully disordered, at high temperature, and isn't the crystal's.", "An elastically stable crystal can still have unstable vibrations.", "The remaining notes are on the crystal's structure and ground state.", "The gap of a halide in r²SCAN is typically 25 to 35% too narrow, by our tests."], "caution": "The crystal's structure or ground state is in some doubt; see the notes after the results.", "structure": {"cell": {"a": 5.354, "b": 5.586, "c": 9.36, "beta": 124.57}, "sites": [["Na", "2a", 0, 0, 0], ["Na", "4e", 0.2287, 0.0583, 0.7465], ["Al", "2d", 0.5, 0, 0.5], ["F", "4e", 0.1767, 0.1748, 0.4513], ["F", "4e", 0.2687, 0.7307, 0.4333], ["F", "4e", 0.3896, 0.0479, 0.2799]], "relaxed_in": "r²SCAN", "starting_structure": "a measured one from the Crystallography Open Database"}, "values": {"bulk_modulus_GPa": 58.3, "shear_modulus_GPa": 32.2, "young_modulus_GPa": 81.6, "poisson_ratio": 0.27, "elastically_stable": true, "elastic_constants_GPa": {"C11": 97.3, "C12": 43.4, "C13": 31.1, "C22": 112, "C23": 32.6, "C33": 103, "C44": 34.2, "C55": 27.5, "C66": 35.2, "C15": -1.7, "C25": -6.7, "C35": 11.4, "C46": -3.5}, "density_g_per_cm3": 3.02, "hydrostatic_bulk_modulus_GPa": 58.0, "bulk_modulus_bounds_GPa": [58.0, 58.6], "shear_modulus_bounds_GPa": [31.3, 33.1], "universal_anisotropy_index": 0.29, "bulk_over_shear_modulus": 1.81, "young_moduli_along_x_y_z_GPa": [76.8, 86.6, 83.2], "linear_compressibilities_along_x_y_z_per_TPa": [6.13, 4.56, 6.53], "longitudinal_sound_speed_km_per_s": 5.79, "transverse_sound_speed_km_per_s": 3.26, "mean_sound_speed_km_per_s": 3.63, "debye_temperature_K": 478, "minimum_lattice_thermal_conductivity_W_per_m_K": 1.3}, "measured": ["The measured isotropic Poisson's ratio is 0.24, at room temperature, by static loading, on coarse-grained natural samples (Pauly, Bulletin of the Geological Society of Denmark, 1985).", "Measured: Young's modulus 68 GPa (polycrystal, 99.5% dense, resonance frequency and static compression).", "Measured: density 2900 kg/m³ (cryolite, 298 K).", "Measured: density 2.95 g/cm³ (cryolite, 298 K).", "Measured: shear modulus 27 GPa (polycrystal, 99.5% dense, resonance frequency and static compression)."], "ground_state": {"method": "r²SCAN", "program": "dft", "energy_above_hull_meV_per_atom": 0, "magnetic_order": "none"}, "notes_on_the_results": {"notes": ["The remaining notes are on the crystal's structure and ground state.", "Only estimates put some other structures of this formula higher, so one may still be lower. They rest partly on a stored DFT result in the DFT code's r²SCAN, and partly on structures that a learned potential relaxed, and DFT didn't."]}, "run_times": {"this_property": ["r²SCAN relaxation in a fixed cell for the elastic constants, 9 runs (20 atoms, 90 k-points): from 8 s (2 steps) to 25 s (4 steps) on 16 vCPUs (AMD EPYC), summing to 2.4 min."]}}